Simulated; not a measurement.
{"formula": "ZnNi4O6", "space_group": "Cmcm", "property": "orbital make-up of the electronic states", "method": {"name": "r²SCAN+U (U = 2.4 eV on Ni), with Löwdin's projections of the states", "program": "our DFT code", "known_error": "In our tests on eleven compounds of Cr to Ni, VASP's U, which acts on other orbitals than our DFT code's, gave the d states 1 to 9 points more of the valence edge, in one made the lowest empty state another band's, and moved the d states' centre up by up to 0.4 eV and the anion's p down by up to 0.6 in the five where those were compared, while another choice of orbitals often changes a share by 10 to 60% of itself."}, "notes": ["Our DFT code projects the states on free atoms' orbitals, made orthogonal by Löwdin's method, and our own script averages over energy, so counts and shares are approximate.", "A shell's centre is the mean energy of the middle 80% of its filled states, over all its element's atoms, and its marks are the means around their 10% and 90% points. Its count includes its share of the bonds, so a formally empty shell has one too.", "What a shell has below the lowest energy that is counted, as in the 2s bands of N, O and F, is left out, so its count can be short.", "In our tests against measurement (in arXiv:1505.05245 and arXiv:2007.11150), r²SCAN put the d states of Zn and Cd 1.6 to 3.2 eV too high.", "Energies are from the Fermi level, and states are counted down to −12 eV, or −17 for Zn 3d. A shell may have gaps between its marks, so its centre is a mean and needn't be a level. Weight in a distant band can pull a mark far out, and the centre too.", "The U lowers the filled states of the shell that it acts on and raises the empty ones, so these figures depend on its size.", "Densities of states are of both spins, and are converged to about 5%, except beside narrow peaks and in dips. Those at the Fermi level are averaged over about 0.1 eV, so beside a steep edge they take in its tail.", "The rest of the states lies in shells that aren't named, such as most elements' outer s, or in no orbital, as between the atoms. Most metals' empty p shells aren't projected on, so their neighbours' counts and shares take in part of that weight.", "The remaining notes are on the crystal's structure and ground state.", "r²SCAN+U can choose the wrong magnetic order, or give one to a crystal that really has none."], "caution": "The crystal's structure or ground state is in some doubt; see the notes after the results.", "values": {"filled_shells": {"Zn 3d": {"electrons_per_atom": 9.9, "centre_eV": -5.15, "lower_mark_eV": -6.1, "upper_mark_eV": -3.3}, "Ni 3d": {"electrons_per_atom": 8.1, "centre_eV": -3.36, "lower_mark_eV": -6.1, "upper_mark_eV": -1.4}, "O 2p": {"electrons_per_atom": 5.1, "centre_eV": -3.64, "lower_mark_eV": -6.5, "upper_mark_eV": -0.9}}, "states_at_the_fermi_level_per_eV_per_atom": 0.23, "mean_states_per_eV_per_atom_in_ranges_from_the_fermi_level": {"−1.5 to 0 eV": 0.58, "−0.3 to 0 eV": 0.28, "0 to 0.3 eV": 0.29, "0 to 1.5 eV": 0.12}, "shares_at_the_fermi_level_percent": {"O 2p": 67, "Ni 3d": 29, "Zn 3d": 2, "the rest": 3}, "states_at_the_fermi_level_per_eV_per_atom_of_its_element": {"Zn 3d": 0.047, "Ni 3d": 0.18, "O 2p": 0.28}}, "structure": {"cell": {"a": 2.87, "b": 9.626, "c": 14.773}, "sites": [["Zn", "4c", 0, 0.155, 0.25], ["Ni", "8f", 0, 0.0967, 0.6359], ["Ni", "8f", 0, 0.3638, 0.5445], ["O", "4a", 0, 0, 0], ["O", "4c", 0, 0.8007, 0.25], ["O", "8f", 0, 0.2771, 0.075], ["O", "8f", 0, 0.4536, 0.6596]], "relaxed_in": "r²SCAN+U (U = 2.4 eV on Ni)", "starting_structure": "a calculated one from the Materials Project"}, "ground_state": {"method": "r²SCAN+U", "program": "our DFT code", "energy_above_hull_meV_per_atom": 92, "magnetic_order": "ferrimagnetic", "kind_of_order_is_decided_in_this_method": false}, "notes_on_the_results": {"notes": ["Within 1.5 eV of the Fermi level the density of states, per eV and atom and averaged over about 0.1 eV, is highest (0.99) at the lower end of that range. Within 1.5 eV of the Fermi level it is lowest (0.000) at the upper end of that range.", "The remaining notes are on the crystal's structure and ground state.", "The magnetic order is undecided, since the lowest states are too close to rank with confidence.", "In its magnetic order, a distortion shifts atoms by up to 0.02 Å, which is averaged out in the structure that is given.", "The electrons with a U may settle in several states, and this is the lowest that a search found in this cell.", "The crystal comes out as a metal with its U, which suits insulators: a U favours moments, and an order of charges or orbitals that would open a gap can be missed."]}, "run_times": {"this_property": ["Our DFT code, r²SCAN+U single point with density of states (22 atoms, 507 k-points, 2,880-point k-mesh for the density of states, spin-polarised): 6.7 min on 16 vCPUs (AMD EPYC)."]}}